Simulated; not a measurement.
{"formula": "ScNb2Rh9", "space_group": "P4/mmm", "property": "Bader charges", "method": {"name": "r²SCAN, with Bader's analysis of the density", "program": "our DFT code", "known_error": "In our tests on over 100 crystals, our DFT code's and VASP's mean charges of an element differed by 0.01 e in the median, and by about 0.3 e at most, in perchlorates, where our DFT code's match a calculation with all the electrons."}, "notes": ["Sites are numbered by element in the order of the structure's list, and are given only where an element's atoms differ by 0.05 e or more.", "A Bader charge is not an oxidation state: in a salt it's usually smaller, and in an alloy it also counts how the atoms share the space.", "Our own script averages the atoms' charges, and gives any maximum of the density on a bond between two like atoms of a non-metal or metalloid to those atoms.", "Electrons between the atoms, as in an electride, count as an atom's unless the density has a maximum there."], "structure": {"cell": {"a": 3.877, "c": 11.634}, "sites": [["Sc", "1a", 0, 0, 0], ["Nb", "2g", 0, 0, 0.3308], ["Rh", "1c", 0.5, 0.5, 0], ["Rh", "2e", 0, 0.5, 0.5], ["Rh", "2h", 0.5, 0.5, 0.3361], ["Rh", "4i", 0, 0.5, 0.1722]], "relaxed_in": "r²SCAN", "starting_structure": "a calculated one from the Alexandria database"}, "values": {"mean_charges_e": {"Sc": 1.6, "Nb": 1.5, "Rh": -0.51}, "charges_of_unlike_sites_e": {"Rh1": -0.6, "Rh2": -0.48, "Rh3": -0.47, "Rh4": -0.53}, "mean_basin_volumes_Å3": {"Sc": 9.3, "Nb": 11.8, "Rh": 15.8}}, "ground_state": {"method": "r²SCAN", "program": "our DFT code", "energy_above_hull_meV_per_atom": 5, "magnetic_order": "none"}, "run_times": {"this_property": ["Our DFT code, r²SCAN single point with Bader charges (12 atoms, 486 k-points): 38 s on 4 vCPUs (Intel Xeon)."]}}